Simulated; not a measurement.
{"material": "monolayer SnSe₂ on TiN(110)", "family": "contacts to monolayer semiconductors", "design": {"channel": "SnSe2", "contact": "TiN", "face": "(110)"}, "system": "monolayer SnSe₂ on TiN(110)", "channel": "SnSe₂", "contact": "TiN", "contact_structure": "rock salt", "contact_face": "(110)", "method": "One unstrained sheet on a slab of the contact, relaxed in r²SCAN+rVV10 by our DFT code, with 0.1 eV of Gaussian smearing, from a structure that the learned potential PET-MAD had chosen and relaxed. The free sheet's HSE06 band edges, with spin–orbit shifts from r²SCAN in VASP, are placed by the electrostatic potential at the sheet's innermost atoms. The values are the cells' weighted mean.", "check_against_measurements": {"summary": "Against published spectra of 18 monolayers on clean conductors (such as those of Bruix et al.), hole barriers were 0.20 eV off (root mean square, and 0.64 at worst), and the change from one channel to another 0.13 eV off, while three monolayer transistors' electron barriers (Xing et al. and Liu et al.) were 0.16 to 0.63 eV under the calculated ones. The change from one contact to another is much less sure: in those spectra it was 0.23 eV off, no better than predicting no change (0.20), and in devices, mostly of thicker flakes that were calculated as one sheet, it was 0.34 eV off against 0.42, a gain that rests on one laboratory's series, with only 5 of 14 large calculated changes measured at half their size or more. One more measured contact gave no result, as its relaxation didn't settle. A later comparison, with one spectrum each of MoSSe, WSSe, PtTe₂, phosphorene, arsenene and PbI₂ (such as that of Sakano et al.), was worse: their hole barriers were 0.38 eV off (0.73 for phosphorene), and a change of channel 0.41 eV, against 0.73 for predicting none. Beyond those, only the dichalcogenides of Mo and W, PtSe₂, InSe and GaSe were compared. The other properties, the metallic compounds and most of the other contacts weren't.", "properties": {"electron barrier": {"bar": "missed, with an error of 0.23 eV in a change of contact in spectra, against 0.20 for predicting no change, though it met the bar in devices and, over all the spectra, for a change of channel", "least_change_taken_as_resolved": "0.45 eV"}, "hole barrier": {"bar": "missed, with an error of 0.23 eV in a change of contact in spectra, against 0.20 for predicting no change, though it met the bar in devices and, over all the spectra, for a change of channel", "least_change_taken_as_resolved": "0.45 eV"}}, "failed": {"a barrier's change between two contacts, against spectra": "an error in a change of 0.23 eV, against a bar of 0.40 and 0.20 for predicting no change, though it beat that against devices"}}, "limits": "This is an ideal, clean and static contact to an undoped sheet, unlike a metal that is evaporated straight onto one. The free sheet's edges are moved rigidly, which leaves out the contact's screening of the gap and the mixing of their states. Barriers read from transistors can be far lower. Only pure Fe, Co and Ni have spin, and no charge density wave is looked for, though a contact's free top layer can relax into one. The sheet can shift one thin slab's work function by up to about 0.3 eV.", "caution": "Some of these results are doubtful; see the notes after them.", "definitions": "The electron barrier is the sheet's conduction edge less the Fermi level, and the hole barrier the Fermi level less its valence edge. The spacing is between the two facing planes of atoms. The work of separation parts the two without letting either relax.", "free_sheet": {"structure": "1T", "lattice_A": [3.816, 3.816], "ionisation_energy_eV": 6.482, "electron_affinity_eV": 5.047}, "values": {"electron_barrier_eV": 0.003, "hole_barrier_eV": 1.432, "work_function_of_slab_underside_eV": 3.085, "vacuum_level_change_on_adding_sheet_eV": 2.009, "rigid_work_of_separation_J_per_m2": 4.26, "spacing_between_outer_planes_A": 2.38}, "cells": [{"contact_thickness": "6 planes", "contact_strains": [0.0273, -0.0272], "area_A2": 100.9, "weight": 0.5, "values": {"electron_barrier_eV": -0.037, "hole_barrier_eV": 1.472, "work_function_of_slab_underside_eV": 3.054, "vacuum_level_change_on_adding_sheet_eV": 1.978, "rigid_work_of_separation_J_per_m2": 3.918, "spacing_between_outer_planes_A": 2.362}, "largest_force_eV_per_A": 0.028, "structure_from_learned_potential": {"cell_A": [[-1.908, 9.915, 0.0], [-9.54, -3.305, 0.0], [0.0, 0.0, 28.835]], "symbols": ["Sn", "Se", "Se", "Sn", "Se", "Se", "Sn", "Se", "Se", "Sn", "Se", "Se", "Sn", "Se", "Se", "Sn", "Se", "Se", "Sn", "Se", "Se", "Sn", "Se", "Se", "Ti", "Ti", "Ti", "Ti", "Ti", "Ti", "Ti", "Ti", "N", "N", "N", "N", "N", "N", "N", "N", "Ti", "Ti", "Ti", "Ti", "Ti", "Ti", "Ti", "Ti", "N", "N", "N", "N", "N", "N", "N", "N", "Ti", "Ti", "Ti", "Ti", "Ti", "Ti", "Ti", "Ti", "N", "N", "N", "N", "N", "N", "N", "N", "Ti", "Ti", "Ti", "Ti", "Ti", "Ti", "Ti", "Ti", "N", "N", "N", "N", "N", "N", "N", "N", "Ti", "Ti", "Ti", "Ti", "Ti", "Ti", "Ti", "Ti", "N", "N", "N", "N", "N", "N", "N", "N", "Ti", "Ti", "Ti", "Ti", "Ti", "Ti", "Ti", "Ti", "N", "N", "N", "N", "N", "N", "N", "N"], "positions_A": [[-16.094, 4.938, 19.257], [-15.735, 7.379, 20.31], [-12.372, 5.363, 16.471], [-17.799, 8.135, 18.699], [-17.591, 10.248, 20.494], [-15.38, 9.285, 16.51], [-11.725, 5.142, 19.147], [-12.162, 6.891, 21.103], [-9.341, 6.584, 18.358], [-13.767, 8.007, 18.464], [-13.851, 10.393, 19.727], [-11.061, 8.478, 16.55], [-16.02, 11.559, 18.388], [-15.726, 13.71, 20.109], [-14.043, 12.167, 16.467], [-8.224, 5.013, 20.158], [-7.944, 6.999, 21.835], [-6.706, 6.647, 16.475], [-9.958, 7.95, 20.523], [-10.086, 10.436, 20.599], [-6.361, 9.633, 16.526], [-11.777, 11.312, 18.289], [-12.089, 13.287, 20.404], [-9.782, 13.569, 16.526], [-4.767, -1.672, 14.528], [-8.833, -0.465, 14.387], [0.024, 0.017, 14.616], [-4.039, 1.201, 14.502], [-8.081, 2.557, 14.408], [-3.321, 4.123, 14.526], [-7.4, 5.379, 14.578], [-2.645, 7.045, 14.495], [-1.302, 3.517, 14.298], [-5.324, 4.729, 14.306], [-6.119, 1.856, 14.296], [-10.131, 3.105, 14.286], [-4.631, 7.632, 14.282], [-9.443, 6.002, 14.361], [-2.058, 0.64, 14.32], [-6.8, -1.039, 14.302], [-5.007, 6.18, 13.046], [-7.145, -2.488, 13.061], [-9.798, 4.566, 13.064], [-2.376, -0.819, 13.049], [-6.434, 0.41, 13.052], [-1.694, 2.074, 13.044], [-5.695, 3.303, 13.044], [-0.954, 4.97, 13.049], [-9.192, -1.851, 13.028], [-3.696, 2.679, 13.014], [-4.41, -0.222, 13.009], [-8.467, 1.037, 13.009], [-2.979, 5.586, 13.009], [-7.747, 3.921, 13.016], [-2.256, 8.496, 13.021], [-7.041, 6.793, 13.024], [-3.339, 4.131, 11.463], [-7.394, 5.37, 11.463], [-8.109, 2.479, 11.463], [-2.624, 7.023, 11.463], [-4.77, -1.652, 11.463], [0.0, 0.0, 11.463], [-4.055, 1.239, 11.463], [-8.825, -0.413, 11.463], [-9.421, 5.99, 11.449], [-2.027, 0.62, 11.449], [-4.651, 7.643, 11.449], [-6.798, -1.033, 11.449], [-1.312, 3.512, 11.449], [-6.082, 1.859, 11.449], [-10.137, 3.098, 11.449], [-5.366, 4.751, 11.449], [-1.67, 2.066, 9.942], [-5.724, 3.305, 9.942], [-6.44, 0.413, 9.942], [-0.954, 4.957, 9.942], [-5.009, 6.197, 9.942], [-9.779, 4.544, 9.942], [-2.385, -0.826, 9.942], [-7.155, -2.479, 9.942], [-7.752, 3.925, 9.981], [-2.266, 8.469, 9.981], [-2.981, 5.577, 9.981], [-7.036, 6.816, 9.981], [-9.183, -1.859, 9.981], [-4.412, -0.207, 9.981], [-8.467, 1.033, 9.981], [-3.697, 2.685, 9.981], [0.0, 0.0, 8.4], [-4.055, 1.239, 8.4], [-4.77, -1.652, 8.4], [-8.825, -0.413, 8.4], [-3.339, 4.131, 8.4], [-8.109, 2.479, 8.4], [-2.624, 7.023, 8.4], [-7.394, 5.37, 8.4], [-6.082, 1.859, 8.442], [-10.137, 3.098, 8.442], [-1.312, 3.512, 8.442], [-5.366, 4.751, 8.442], [-9.421, 5.99, 8.442], [-4.651, 7.643, 8.442], [-6.798, -1.033, 8.442], [-2.027, 0.62, 8.442], [-9.779, 4.544, 7.152], [-2.385, -0.826, 7.152], [-5.009, 6.197, 7.152], [-7.155, -2.479, 7.152], [-1.67, 2.066, 7.152], [-6.44, 0.413, 7.152], [-0.954, 4.957, 7.152], [-5.724, 3.305, 7.152], [-4.412, -0.207, 7.0], [-8.467, 1.033, 7.0], [-9.183, -1.859, 7.0], [-3.697, 2.685, 7.0], [-7.752, 3.925, 7.0], [-2.981, 5.577, 7.0], [-7.036, 6.816, 7.0], [-2.266, 8.469, 7.0]]}, "structure_after_dft": {"cell_A": [[-1.908, 9.915, 0.0], [-9.54, -3.305, 0.0], [0.0, 0.0, 28.835]], "symbols": ["Sn", "Se", "Se", "Sn", "Se", "Se", "Sn", "Se", "Se", "Sn", "Se", "Se", "Sn", "Se", "Se", "Sn", "Se", "Se", "Sn", "Se", "Se", "Sn", "Se", "Se", "Ti", "Ti", "Ti", "Ti", "Ti", "Ti", "Ti", "Ti", "N", "N", "N", "N", "N", "N", "N", "N", "Ti", "Ti", "Ti", "Ti", "Ti", "Ti", "Ti", "Ti", "N", "N", "N", "N", "N", "N", "N", "N", "Ti", "Ti", "Ti", "Ti", "Ti", "Ti", "Ti", "Ti", "N", "N", "N", "N", "N", "N", "N", "N", "Ti", "Ti", "Ti", "Ti", "Ti", "Ti", "Ti", "Ti", "N", "N", "N", "N", "N", "N", "N", "N", "Ti", "Ti", "Ti", "Ti", "Ti", "Ti", "Ti", "Ti", "N", "N", "N", "N", "N", "N", "N", "N", "Ti", "Ti", "Ti", "Ti", "Ti", "Ti", "Ti", "Ti", "N", "N", "N", "N", "N", "N", "N", "N"], "positions_A": [[-16.14, 4.996, 19.238], [-15.709, 7.381, 20.318], [-12.409, 5.436, 16.47], [-17.763, 8.192, 18.696], [-17.593, 10.276, 20.531], [-15.34, 9.252, 16.506], [-11.704, 5.122, 19.079], [-12.196, 6.878, 21.017], [-9.331, 6.551, 18.356], [-13.722, 8.016, 18.474], [-13.868, 10.41, 19.699], [-11.051, 8.607, 16.62], [-16.048, 11.584, 18.3], [-15.754, 13.753, 19.993], [-14.02, 12.196, 16.487], [-8.231, 4.996, 20.185], [-8.028, 6.964, 21.882], [-6.688, 6.572, 16.506], [-9.968, 7.941, 20.493], [-10.074, 10.422, 20.546], [-6.452, 9.576, 16.531], [-11.782, 11.287, 18.228], [-12.11, 13.293, 20.408], [-9.805, 13.53, 16.559], [-4.756, -1.656, 14.493], [-8.826, -0.456, 14.413], [0.033, -0.0, 14.563], [-4.08, 1.223, 14.472], [-8.083, 2.564, 14.432], [-3.296, 4.1, 14.511], [-7.397, 5.413, 14.57], [-2.644, 7.038, 14.496], [-1.316, 3.522, 14.285], [-5.327, 4.738, 14.288], [-6.098, 1.857, 14.281], [-10.136, 3.11, 14.275], [-4.648, 7.636, 14.269], [-9.444, 6.003, 14.352], [-2.067, 0.634, 14.29], [-6.805, -1.035, 14.281], [-5.001, 6.18, 13.048], [-7.147, -2.479, 13.061], [-9.802, 4.561, 13.062], [-2.376, -0.822, 13.049], [-6.455, 0.42, 13.05], [-1.684, 2.055, 13.049], [-5.703, 3.32, 13.049], [-0.937, 4.966, 13.055], [-9.184, -1.854, 13.022], [-3.696, 2.679, 13.008], [-4.417, -0.226, 13.001], [-8.469, 1.043, 12.993], [-2.976, 5.586, 13.007], [-7.749, 3.926, 13.022], [-2.255, 8.496, 13.026], [-7.042, 6.792, 13.018], [-3.339, 4.131, 11.487], [-7.394, 5.37, 11.487], [-8.109, 2.479, 11.487], [-2.624, 7.023, 11.487], [-4.77, -1.652, 11.487], [0.0, 0.0, 11.487], [-4.055, 1.239, 11.487], [-8.825, -0.413, 11.487], [-9.421, 5.99, 11.452], [-2.027, 0.62, 11.452], [-4.651, 7.643, 11.452], [-6.798, -1.033, 11.452], [-1.312, 3.512, 11.452], [-6.082, 1.859, 11.452], [-10.137, 3.098, 11.452], [-5.366, 4.751, 11.452], [-1.67, 2.066, 9.959], [-5.724, 3.305, 9.959], [-6.44, 0.413, 9.959], [-0.954, 4.957, 9.959], [-5.009, 6.197, 9.959], [-9.779, 4.544, 9.959], [-2.385, -0.826, 9.959], [-7.155, -2.479, 9.959], [-7.752, 3.925, 9.992], [-2.266, 8.469, 9.992], [-2.981, 5.577, 9.992], [-7.036, 6.816, 9.992], [-9.183, -1.859, 9.992], [-4.412, -0.207, 9.992], [-8.467, 1.033, 9.992], [-3.697, 2.685, 9.992], [0.0, 0.0, 8.393], [-4.055, 1.239, 8.393], [-4.77, -1.652, 8.393], [-8.825, -0.413, 8.393], [-3.339, 4.131, 8.393], [-8.109, 2.479, 8.393], [-2.624, 7.023, 8.393], [-7.394, 5.37, 8.393], [-6.082, 1.859, 8.462], [-10.137, 3.098, 8.462], [-1.312, 3.512, 8.462], [-5.366, 4.751, 8.462], [-9.421, 5.99, 8.462], [-4.651, 7.643, 8.462], [-6.798, -1.033, 8.462], [-2.027, 0.62, 8.462], [-9.779, 4.544, 7.152], [-2.385, -0.826, 7.152], [-5.009, 6.197, 7.152], [-7.155, -2.479, 7.152], [-1.67, 2.066, 7.152], [-6.44, 0.413, 7.152], [-0.954, 4.957, 7.152], [-5.724, 3.305, 7.152], [-4.412, -0.207, 7.024], [-8.467, 1.033, 7.024], [-9.183, -1.859, 7.024], [-3.697, 2.685, 7.024], [-7.752, 3.925, 7.024], [-2.981, 5.577, 7.024], [-7.036, 6.816, 7.024], [-2.266, 8.469, 7.024]]}}, {"contact_thickness": "7 planes", "contact_strains": [0.0273, -0.0272], "area_A2": 100.9, "weight": 0.5, "values": {"electron_barrier_eV": 0.043, "hole_barrier_eV": 1.392, "work_function_of_slab_underside_eV": 3.115, "vacuum_level_change_on_adding_sheet_eV": 2.039, "rigid_work_of_separation_J_per_m2": 4.601, "spacing_between_outer_planes_A": 2.397}, "largest_force_eV_per_A": 0.029, "structure_from_learned_potential": {"cell_A": [[-1.908, 9.915, 0.0], [-9.54, -3.305, 0.0], [0.0, 0.0, 30.364]], "symbols": ["Sn", "Se", "Se", "Sn", "Se", "Se", "Sn", "Se", "Se", "Sn", "Se", "Se", "Sn", "Se", "Se", "Sn", "Se", "Se", "Sn", "Se", "Se", "Sn", "Se", "Se", "Ti", "Ti", "Ti", "Ti", "Ti", "Ti", "Ti", "Ti", "N", "N", "N", "N", "N", "N", "N", "N", "Ti", "Ti", "Ti", "Ti", "Ti", "Ti", "Ti", "Ti", "N", "N", "N", "N", "N", "N", "N", "N", "Ti", "Ti", "Ti", "Ti", "Ti", "Ti", "Ti", "Ti", "N", "N", "N", "N", "N", "N", "N", "N", "Ti", "Ti", "Ti", "Ti", "Ti", "Ti", "Ti", "Ti", "N", "N", "N", "N", "N", "N", "N", "N", "Ti", "Ti", "Ti", "Ti", "Ti", "Ti", "Ti", "Ti", "N", "N", "N", "N", "N", "N", "N", "N", "Ti", "Ti", "Ti", "Ti", "Ti", "Ti", "Ti", "Ti", "N", "N", "N", "N", "N", "N", "N", "N", "Ti", "Ti", "Ti", "Ti", "Ti", "Ti", "Ti", "Ti", "N", "N", "N", "N", "N", "N", "N", "N"], "positions_A": [[-16.123, 4.95, 20.742], [-15.736, 7.384, 21.806], [-12.358, 5.356, 17.968], [-17.797, 8.15, 20.198], [-17.588, 10.262, 21.997], [-15.379, 9.285, 18.01], [-11.738, 5.133, 20.669], [-12.173, 6.891, 22.622], [-9.342, 6.551, 19.891], [-13.77, 8.013, 19.969], [-13.864, 10.398, 21.228], [-11.051, 8.47, 18.051], [-16.039, 11.564, 19.864], [-15.764, 13.71, 21.594], [-14.037, 12.164, 17.966], [-8.245, 4.997, 21.718], [-7.962, 7.002, 23.364], [-6.72, 6.646, 17.977], [-9.966, 7.943, 22.036], [-10.087, 10.435, 22.096], [-6.36, 9.63, 18.028], [-11.778, 11.315, 19.815], [-12.115, 13.272, 21.954], [-9.767, 13.571, 18.022], [-4.771, -1.671, 16.031], [-8.84, -0.469, 15.892], [0.026, 0.012, 16.118], [-4.034, 1.203, 16.006], [-8.079, 2.556, 15.913], [-3.324, 4.125, 16.031], [-7.401, 5.379, 16.078], [-2.639, 7.044, 15.999], [-1.296, 3.513, 15.798], [-5.323, 4.731, 15.807], [-6.118, 1.853, 15.795], [-10.126, 3.104, 15.782], [-4.635, 7.636, 15.778], [-9.438, 5.996, 15.856], [-2.057, 0.637, 15.816], [-6.797, -1.042, 15.799], [-5.006, 6.183, 14.548], [-7.144, -2.489, 14.556], [-9.798, 4.564, 14.557], [-2.377, -0.819, 14.547], [-6.436, 0.41, 14.552], [-1.694, 2.072, 14.54], [-5.693, 3.302, 14.545], [-0.954, 4.968, 14.548], [-9.189, -1.853, 14.53], [-3.694, 2.676, 14.516], [-4.413, -0.219, 14.509], [-8.467, 1.033, 14.513], [-2.98, 5.585, 14.51], [-7.746, 3.917, 14.52], [-2.258, 8.498, 14.524], [-7.04, 6.792, 14.524], [-3.339, 4.131, 12.961], [-7.394, 5.37, 12.961], [-8.109, 2.479, 12.961], [-2.624, 7.023, 12.961], [-4.77, -1.652, 12.961], [0.0, 0.0, 12.961], [-4.055, 1.239, 12.961], [-8.825, -0.413, 12.961], [-9.421, 5.99, 12.948], [-2.027, 0.62, 12.948], [-4.651, 7.643, 12.948], [-6.798, -1.033, 12.948], [-1.312, 3.512, 12.948], [-6.082, 1.859, 12.948], [-10.137, 3.098, 12.948], [-5.366, 4.751, 12.948], [-1.67, 2.066, 11.461], [-5.724, 3.305, 11.461], [-6.44, 0.413, 11.461], [-0.954, 4.957, 11.461], [-5.009, 6.197, 11.461], [-9.779, 4.544, 11.461], [-2.385, -0.826, 11.461], [-7.155, -2.479, 11.461], [-7.752, 3.925, 11.466], [-2.266, 8.469, 11.466], [-2.981, 5.577, 11.466], [-7.036, 6.816, 11.466], [-9.183, -1.859, 11.466], [-4.412, -0.207, 11.466], [-8.467, 1.033, 11.466], [-3.697, 2.685, 11.466], [0.0, 0.0, 9.952], [-4.055, 1.239, 9.952], [-4.77, -1.652, 9.952], [-8.825, -0.413, 9.952], [-3.339, 4.131, 9.952], [-8.109, 2.479, 9.952], [-2.624, 7.023, 9.952], [-7.394, 5.37, 9.952], [-6.082, 1.859, 9.974], [-10.137, 3.098, 9.974], [-1.312, 3.512, 9.974], [-5.366, 4.751, 9.974], [-9.421, 5.99, 9.974], [-4.651, 7.643, 9.974], [-6.798, -1.033, 9.974], [-2.027, 0.62, 9.974], [-9.779, 4.544, 8.394], [-2.385, -0.826, 8.394], [-5.009, 6.197, 8.394], [-7.155, -2.479, 8.394], [-1.67, 2.066, 8.394], [-6.44, 0.413, 8.394], [-0.954, 4.957, 8.394], [-5.724, 3.305, 8.394], [-4.412, -0.207, 8.443], [-8.467, 1.033, 8.443], [-9.183, -1.859, 8.443], [-3.697, 2.685, 8.443], [-7.752, 3.925, 8.443], [-2.981, 5.577, 8.443], [-7.036, 6.816, 8.443], [-2.266, 8.469, 8.443], [-8.109, 2.479, 7.153], [-2.624, 7.023, 7.153], [-3.339, 4.131, 7.153], [-7.394, 5.37, 7.153], [-9.54, -3.305, 7.153], [-4.77, -1.652, 7.153], [-8.825, -0.413, 7.153], [-4.055, 1.239, 7.153], [-4.651, 7.643, 7.0], [-6.798, -1.033, 7.0], [-9.421, 5.99, 7.0], [-2.027, 0.62, 7.0], [-6.082, 1.859, 7.0], [-1.312, 3.512, 7.0], [-5.366, 4.751, 7.0], [-10.137, 3.098, 7.0]]}, "structure_after_dft": {"cell_A": [[-1.908, 9.915, 0.0], [-9.54, -3.305, 0.0], [0.0, 0.0, 30.364]], "symbols": ["Sn", "Se", "Se", "Sn", "Se", "Se", "Sn", "Se", "Se", "Sn", "Se", "Se", "Sn", "Se", "Se", "Sn", "Se", "Se", "Sn", "Se", "Se", "Sn", "Se", "Se", "Ti", "Ti", "Ti", "Ti", "Ti", "Ti", "Ti", "Ti", "N", "N", "N", "N", "N", "N", "N", "N", "Ti", "Ti", "Ti", "Ti", "Ti", "Ti", "Ti", "Ti", "N", "N", "N", "N", "N", "N", "N", "N", "Ti", "Ti", "Ti", "Ti", "Ti", "Ti", "Ti", "Ti", "N", "N", "N", "N", "N", "N", "N", "N", "Ti", "Ti", "Ti", "Ti", "Ti", "Ti", "Ti", "Ti", "N", "N", "N", "N", "N", "N", "N", "N", "Ti", "Ti", "Ti", "Ti", "Ti", "Ti", "Ti", "Ti", "N", "N", "N", "N", "N", "N", "N", "N", "Ti", "Ti", "Ti", "Ti", "Ti", "Ti", "Ti", "Ti", "N", "N", "N", "N", "N", "N", "N", "N", "Ti", "Ti", "Ti", "Ti", "Ti", "Ti", "Ti", "Ti", "N", "N", "N", "N", "N", "N", "N", "N"], "positions_A": [[-16.193, 4.54, 21.219], [-15.905, 7.176, 21.794], [-11.912, 5.304, 17.945], [-17.859, 7.81, 19.964], [-17.894, 9.88, 21.983], [-15.287, 9.246, 18.025], [-12.299, 4.62, 21.207], [-12.47, 6.803, 22.845], [-9.502, 6.156, 20.012], [-13.772, 7.826, 20.138], [-14.042, 10.188, 21.519], [-11.031, 8.461, 18.022], [-16.204, 11.483, 20.404], [-16.12, 13.233, 22.611], [-14.324, 12.225, 17.979], [-8.508, 4.74, 21.923], [-8.25, 6.867, 23.472], [-6.883, 6.667, 17.974], [-10.27, 7.637, 21.981], [-10.131, 10.144, 21.945], [-6.29, 9.571, 17.994], [-12.052, 11.466, 20.297], [-12.305, 13.106, 22.639], [-9.749, 13.546, 17.998], [-4.77, -1.637, 15.957], [-8.844, -0.488, 15.888], [-0.02, -0.039, 16.03], [-4.072, 1.239, 15.95], [-8.089, 2.583, 15.893], [-3.32, 4.124, 15.983], [-7.375, 5.428, 16.036], [-2.63, 7.007, 15.972], [-1.319, 3.516, 15.738], [-5.347, 4.747, 15.728], [-6.086, 1.858, 15.737], [-10.132, 3.103, 15.721], [-4.646, 7.641, 15.712], [-9.422, 5.996, 15.745], [-2.043, 0.623, 15.726], [-6.797, -1.034, 15.728], [-5.006, 6.195, 14.496], [-7.15, -2.49, 14.503], [-9.788, 4.566, 14.501], [-2.381, -0.829, 14.493], [-6.459, 0.422, 14.509], [-1.692, 2.059, 14.493], [-5.7, 3.318, 14.494], [-0.937, 4.955, 14.508], [-9.183, -1.845, 14.478], [-3.698, 2.681, 14.478], [-4.418, -0.214, 14.464], [-8.468, 1.038, 14.46], [-2.977, 5.576, 14.471], [-7.749, 3.922, 14.478], [-2.261, 8.488, 14.48], [-7.039, 6.802, 14.472], [-3.339, 4.131, 12.939], [-7.394, 5.37, 12.939], [-8.109, 2.479, 12.939], [-2.624, 7.023, 12.939], [-4.77, -1.652, 12.939], [0.0, 0.0, 12.939], [-4.055, 1.239, 12.939], [-8.825, -0.413, 12.939], [-9.421, 5.99, 12.901], [-2.027, 0.62, 12.901], [-4.651, 7.643, 12.901], [-6.798, -1.033, 12.901], [-1.312, 3.512, 12.901], [-6.082, 1.859, 12.901], [-10.137, 3.098, 12.901], [-5.366, 4.751, 12.901], [-1.67, 2.066, 11.431], [-5.724, 3.305, 11.431], [-6.44, 0.413, 11.431], [-0.954, 4.957, 11.431], [-5.009, 6.197, 11.431], [-9.779, 4.544, 11.431], [-2.385, -0.826, 11.431], [-7.155, -2.479, 11.431], [-7.752, 3.925, 11.431], [-2.266, 8.469, 11.431], [-2.981, 5.577, 11.431], [-7.036, 6.816, 11.431], [-9.183, -1.859, 11.431], [-4.412, -0.207, 11.431], [-8.467, 1.033, 11.431], [-3.697, 2.685, 11.431], [0.0, 0.0, 9.934], [-4.055, 1.239, 9.934], [-4.77, -1.652, 9.934], [-8.825, -0.413, 9.934], [-3.339, 4.131, 9.934], [-8.109, 2.479, 9.934], [-2.624, 7.023, 9.934], [-7.394, 5.37, 9.934], [-6.082, 1.859, 9.946], [-10.137, 3.098, 9.946], [-1.312, 3.512, 9.946], [-5.366, 4.751, 9.946], [-9.421, 5.99, 9.946], [-4.651, 7.643, 9.946], [-6.798, -1.033, 9.946], [-2.027, 0.62, 9.946], [-9.779, 4.544, 8.349], [-2.385, -0.826, 8.349], [-5.009, 6.197, 8.349], [-7.155, -2.479, 8.349], [-1.67, 2.066, 8.349], [-6.44, 0.413, 8.349], [-0.954, 4.957, 8.349], [-5.724, 3.305, 8.349], [-4.412, -0.207, 8.419], [-8.467, 1.033, 8.419], [-9.183, -1.859, 8.419], [-3.697, 2.685, 8.419], [-7.752, 3.925, 8.419], [-2.981, 5.577, 8.419], [-7.036, 6.816, 8.419], [-2.266, 8.469, 8.419], [-8.109, 2.479, 7.118], [-2.624, 7.023, 7.118], [-3.339, 4.131, 7.118], [-7.394, 5.37, 7.118], [-9.54, -3.305, 7.118], [-4.77, -1.652, 7.118], [-8.825, -0.413, 7.118], [-4.055, 1.239, 7.118], [-4.651, 7.643, 6.984], [-6.798, -1.033, 6.984], [-9.421, 5.99, 6.984], [-2.027, 0.62, 6.984], [-6.082, 1.859, 6.984], [-1.312, 3.512, 6.984], [-5.366, 4.751, 6.984], [-10.137, 3.098, 6.984]]}}], "notes_on_the_results": {"notes": ["in the first cell, the atoms of the sheet's lowest plane lie from 2.08 to 3.96 Å over the contact's top plane, and the barriers are means over places that differ by up to 0.47 eV", "in the second cell, the atoms of the sheet's lowest plane lie from 2.10 to 4.17 Å over the contact's top plane, and the barriers are means over places that differ by up to 0.47 eV", "in the slab's own method the sheet's conduction edge lies at −0.19 eV from the Fermi level, so with 0.1 eV of smearing electrons enter that band and hold the Fermi level there; the electron barrier uses HSE06's edge with its spin–orbit shift, which lies at +0.19 eV from that one", "a bond in the sheet has changed by over 10%, so the barriers only say where the free sheet's edges would lie"]}, "run_times": ["starting structure from the learned potential PET-MAD, 2 runs (120 to 136 atoms): 94 to 104 s each on 16 vCPUs (Intel Xeon).", "r²SCAN+rVV10 relaxation in our DFT code, 2 runs (120 to 136 atoms): 272 to 4,014 s each on 60 vCPUs (AMD EPYC, Intel Xeon).", "r²SCAN+rVV10 single point in our DFT code, 2 runs (120 to 136 atoms): 202 to 291 s each on 60 vCPUs (AMD EPYC, Intel Xeon).", "r²SCAN+rVV10 single points on the whole and its two parts in our DFT code, 2 runs (120 to 136 atoms): 151 to 196 s each on 60 vCPUs (AMD EPYC)."]}